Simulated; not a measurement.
{"formula": "WMo2Se2S4", "space_group": "P-6m2", "property": "effective masses", "method": {"name": "r²SCAN+rVV10 without spin–orbit coupling or phonons, as the bare bands' conductivity masses, averaged over each edge's carriers at 300 K", "program": "The DFT code and BoltzTraP2 26.3.1", "known_error": "In our tests against HSE06 with spin–orbit coupling, r²SCAN's mean masses were 8% off for the electrons of 12 semiconductors and 13% off for the holes of nine, which were mostly too light."}, "notes": ["A carrier's mass is the harmonic mean over directions.", "The distance to the next band is the least at one k-point, among the states within 0.1 eV of the edge.", "Spin–orbit coupling on its heavy atoms can change the masses markedly.", "Values are capped at 50 mₑ. A heavier mass is only rough, and the interpolation's noise can make it far too light.", "The remaining notes are on the crystal's structure and ground state.", "With spin–orbit coupling a gap in r²SCAN+rVV10 is usually too narrow, so it needn't be nearer the real one than the gap without."], "caution": "The crystal's structure or ground state is in some doubt; see the notes after the results.", "structure": {"cell": {"a": 3.214, "c": 19.597}, "sites": [["W", "1a", 0, 0, 0], ["Mo", "2h", "1/3", "2/3", 0.327], ["Se", "2h", "1/3", "2/3", 0.0866], ["S", "2g", 0, 0, 0.2483], ["S", "2g", 0, 0, 0.4057]], "relaxed_in": "r²SCAN+rVV10", "starting_structure": "a calculated one from the Alexandria database"}, "values": {"electron_mass_mₑ": 0.66, "electron_masses_by_direction_mₑ": {"in the ab plane": 0.44, "along c": "over 50"}, "electron_density_of_states_mass_mₑ": 2.3, "effective_density_of_conduction_states_at_300_K_per_cm3": 8.9e+19, "conduction_bottom_at": "K", "distance_to_the_next_conduction_band_eV": 0.0, "hole_mass_mₑ": 0.84, "hole_masses_by_direction_mₑ": {"in the ab plane": 0.57, "along c": 14}, "hole_density_of_states_mass_mₑ": 1.9, "effective_density_of_valence_states_at_300_K_per_cm3": 6.6e+19, "valence_top_at": "H", "distance_to_the_next_valence_band_eV": 0.21}, "ground_state": {"method": "r²SCAN+rVV10", "program": "dft", "energy_above_hull_meV_per_atom": 41, "magnetic_order": "none"}, "notes_on_the_results": {"notes": ["The conduction band comes within 0.02 eV of its bottom at H too.", "Electrons, whose edge lies at K: 0.44 mₑ in the ab plane and over 25000 along c, with a harmonic mean of 0.66. Their band comes within 0.02 eV of that edge at H, where the gap counts as direct. Their density-of-states mass, with all bands and valleys, is 2.32 mₑ. Two bands meet at the edge, to within 5 meV.", "The remaining notes are on the crystal's structure and ground state.", "Another structure of this formula, one from the Materials Project in space group P3m1, lies 6 meV per atom below the crystal.", "At its size, the gap in r²SCAN+rVV10 is typically 20 to 40% too narrow, by our tests, and can be under half the real one."]}, "run_times": {"this_property": ["r²SCAN+rVV10 single point with band energies, 4 runs (9 atoms, 200 k-points): from 6 s (bands at 2 k-points) to 14 s (bands at 42 k-points) on 4 vCPUs, summing to 39 s.", "r²SCAN+rVV10 single point with band energies, 3 runs (9 atoms, 200 k-points): from 10 s (bands at 94 k-points) to 16 s (bands at 320 k-points) on 16 vCPUs (AMD EPYC), summing to 42 s.", "BoltzTraP2, band interpolation and Boltzmann transport (9 atoms, 4 bands, 138 irreducible k-points): 32 s on 4 vCPUs (AMD EPYC).", "Together these used 16 vCPU-minutes."]}}